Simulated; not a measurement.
{"formula": "La3TaO7", "space_group": "Cmcm", "property": "a calculation that gave no result", "of": {"calculation": "a search for hops corrected by DFT", "settings": {"ion": "La", "by": "interstitial", "directions": 1}}, "method": {"name": "a search for hops corrected by DFT, for the crystal as relaxed in r²SCAN", "program": "UPET 0.3.1, and the DFT code"}, "notes": ["The remaining notes are on the crystal's structure and ground state.", "In a wide-gap oxide of Ti, V, Nb, Ta, Mo or W, the gap in r²SCAN is typically 0 to 15% below the measured edge of absorption, by our tests."], "caution": "Some of these results are doubtful; see the notes after them.", "structure": {"cell": {"a": 11.198, "b": 7.58, "c": 7.778}, "sites": [["La", "4a", 0, 0, 0], ["La", "8g", 0.227, 0.2982, 0.25], ["Ta", "4b", 0, 0.5, 0], ["O", "4c", 0, 0.4375, 0.25], ["O", "8g", 0.1301, 0.0246, 0.25], ["O", "16h", 0.1242, 0.315, 0.533]], "relaxed_in": "r²SCAN", "starting_structure": "a calculated one from the Materials Project"}, "ground_state": {"method": "r²SCAN", "program": "dft", "energy_above_hull_meV_per_atom": 0, "magnetic_order": "none"}, "notes_on_the_results": {"notes": ["No barrier is given for interstitial La, since DFT didn't settle the saddle in 10 steps from the learned potential's structure. The search ran in the learned potential PET-MAD, in a supercell of 88 atoms that repeats every 10.9 Å, with the crystal's lattice held. The interstitial is made by adding La³⁺, against a uniform background charge. A real interstitial may take a lower charge than that. As the potential relaxes it in this supercell, without DFT, the interstitial is at (0.00, 0.24, 0.75), with 7 O at 2.35 to 2.59 Å and 2 Ta at 3.09 Å. Energies are counted from the interstitial's lowest form, and the potential's values, in the same supercell, are in brackets. Those, and the lengths of the hops, come from structures that the potential relaxed and DFT didn't. The hop calculated in r²SCAN is one in which 2 atoms move together, by 2.68 and 2.68 Å, with its saddle at 1.91 eV (1.78). DFT's steps broke off before they had settled the saddle at 1.91 eV, so that energy is only the last step's, and is no result. The potential's own energies, on structures that it relaxed and DFT didn't, give 1.78 eV in this supercell. Taken as they stand, DFT's give a path along c at 1.91 eV. That figure comes from a run that broke down, so it is no result. The potential's own figures are also in doubt, since the top of a hop that may decide the barrier changes from 1.78 to 1.36 eV between supercells of 88 and 264 atoms. So large a fall of the potential's barrier probably isn't an effect of the cell's size. In 16 of 18 such falls that we tested, the saddle had slid off as it was relaxed again in the larger cell. Within one search, any second potential only recalculates the energies, with no atom moved, and its figures aren't given here.", "In hindsight, the atoms don't move in step in the hop whose moves are 2.68 and 2.68 Å, though they're said to move together. At the top of its path, at least one of them has under a third of the fastest one's pace, for the length of its move."]}, "run_times": {"this_calculation": ["The learned potential PET-MAD, relaxations and nudged elastic bands for an interstitial's hops (89 atoms, at least 2 paths, minima and saddles relaxed again with 265 atoms): 31 min on 16 vCPUs (Intel Xeon).", "The learned potential PET-MAD, finite-difference Hessian to precondition DFT's steps, 2 runs (89 atoms): 1.8 to 1.9 min each on 4 vCPUs (AMD EPYC).", "r²SCAN single point, 14 runs (89 atoms, 1 k-point, charged cell): 34 to 82 s each on 4 vCPUs, summing to 11 min.", "Together these used 9.3 vCPU-hours."]}}